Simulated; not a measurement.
{"formula": "C12H11FO4S", "space_group": "P-1", "property": "Bader charges", "method": {"name": "r²SCAN+rVV10, with Bader's analysis of the density", "program": "our DFT code", "known_error": "In our tests on over 100 crystals, our DFT code's and VASP's mean charges of an element differed by 0.01 e in the median, and by about 0.3 e at most, in perchlorates, where our DFT code's match a calculation with all the electrons."}, "notes": ["Sites are numbered by element in the order of the structure's list, and are given only where an element's atoms differ by 0.05 e or more.", "A Bader charge is not an oxidation state: in a salt it's usually smaller, and in an alloy it also counts how the atoms share the space.", "Our own script averages the atoms' charges, and gives any maximum of the density on a bond between two like atoms of a non-metal or metalloid to those atoms.", "The remaining notes are on the crystal's structure and ground state.", "In a crystal of molecules, the gap in r²SCAN+rVV10 was typically 35 to 45% narrower than by G₀W₀ in our tests."], "values": {"mean_charges_e": {"C": 0.26, "H": 0.1, "O": -1.22, "S": 1.37, "F": -0.69}, "charges_of_unlike_sites_e": {"C1": 0.02, "C2": 0.02, "C3": -0.2, "C4": 0.46, "C5": 0.0, "C6": 0.02, "C7": 0.42, "C8": -0.16, "C9": 0.49, "C10": 1.66, "C11": 0.41, "C12": -0.01, "H1": 0.07, "H2": 0.11, "H3": 0.09, "H4": 0.14, "H5": 0.1, "H6": 0.1, "H7": 0.07, "H8": 0.05, "H9": 0.17, "H10": 0.08, "H11": 0.11, "O1": -1.34, "O2": -1.24, "O3": -1.15, "O4": -1.16}, "mean_basin_volumes_Å3": {"C": 9.5, "H": 6.0, "O": 16.2, "S": 16.8, "F": 16.3}}, "structure": {"cell": {"a": 7.888, "b": 8.302, "c": 10.321, "alpha": 75.28, "beta": 80.39, "gamma": 65.34}, "sites": [["C", "2i", 0.0032, 0.1292, 0.2156], ["C", "2i", 0.0156, 0.7052, 0.0188], ["C", "2i", 0.0187, 0.7207, 0.4446], ["C", "2i", 0.0602, 0.2342, 0.1057], ["C", "2i", 0.1377, 0.9205, 0.8041], ["C", "2i", 0.1581, 0.7525, 0.0378], ["C", "2i", 0.2139, 0.8605, 0.9292], ["C", "2i", 0.2361, 0.0272, 0.7231], ["C", "2i", 0.3598, 0.0257, 0.8016], ["C", "2i", 0.4105, 0.3151, 0.7261], ["C", "2i", 0.4835, 0.573, 0.656], ["C", "2i", 0.4955, 0.1118, 0.774], ["H", "2i", 0.0371, 0.6287, 0.3796], ["H", "2i", 0.0388, 0.3758, 0.9002], ["H", "2i", 0.05, 0.6462, 0.5471], ["H", "2i", 0.0658, 0.089, 0.3106], ["H", "2i", 0.105, 0.7988, 0.4081], ["H", "2i", 0.2202, 0.7092, 0.1332], ["H", "2i", 0.4026, 0.6404, 0.7372], ["H", "2i", 0.3897, 0.4013, 0.3733], ["H", "2i", 0.3995, 0.9409, 0.3059], ["H", "2i", 0.3975, 0.6203, 0.571], ["H", "2i", 0.4296, 0.9207, 0.1369], ["O", "2i", 0.2404, 0.9847, 0.4801], ["O", "2i", 0.2475, 0.4087, 0.7083], ["O", "2i", 0.3487, 0.9256, 0.9274], ["O", "2i", 0.4549, 0.6208, 0.2978], ["S", "2i", 0.2242, 0.1279, 0.5518], ["F", "2i", 0.2008, 0.2808, 0.1195]], "relaxed_in": "r²SCAN+rVV10", "starting_structure": "a measured one from the Crystallography Open Database"}, "ground_state": {"method": "r²SCAN+rVV10", "program": "our DFT code", "energy_above_hull_meV_per_atom": 271, "magnetic_order": "none"}, "notes_on_the_results": {"notes": ["The basins leave out 6% of the cell, where the density is under 0.001 electrons per bohr³."]}, "run_times": {"this_property": ["Our DFT code, r²SCAN+rVV10 single point with Bader charges (58 atoms, 80 k-points): 34 s on 16 vCPUs (AMD EPYC)."]}}